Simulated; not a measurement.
{"formula": "AgAu5", "space_group": "Amm2", "property": "Mössbauer parameters", "of": {"nucleus": "197Au"}, "method": {"name": "r²SCAN", "program": "dft", "known_error": "Those of linear gold(I) were 11 to 38% too small, and those of square-planar gold(III) up to 1.9 mm/s off, most of all where the measured one is near zero."}, "notes": ["Spin–orbit coupling is left out, which can move the gradients at and beside Au. In our tests it moved some heavy elements' by next to nothing, and Bi's in Bi₂Se₃ by over half.", "Where the asymmetry is near 1, the signs and Vzz's axis say little."], "caution": "Some of these results are doubtful; see the notes after them.", "structure": {"cell": {"a": 4.835, "b": 2.878, "c": 15.096}, "sites": [["Ag", "2a", 0, 0, 0], ["Au", "2a", 0, 0, 0.3341], ["Au", "2a", 0, 0, 0.6658], ["Au", "2b", 0.5, 0, 0.1103], ["Au", "2b", 0.5, 0, 0.4444], ["Au", "2b", 0.5, 0, 0.7777]], "relaxed_in": "r²SCAN", "starting_structure": "a calculated one from the Alexandria database"}, "values": {"sites": {"Au1": {"isomer_shift_mm_per_s": null, "quadrupole_splitting_mm_per_s": 0.39, "Vzz_1e21_V_per_m2": 3.6, "asymmetry": 0.24, "Vzz_axis": "along c"}, "Au2": {"isomer_shift_mm_per_s": null, "quadrupole_splitting_mm_per_s": 0.31, "Vzz_1e21_V_per_m2": 2.9, "asymmetry": 0.08, "Vzz_axis": "along c"}, "Au3": {"isomer_shift_mm_per_s": null, "quadrupole_splitting_mm_per_s": 0.36, "Vzz_1e21_V_per_m2": 3.05, "asymmetry": 0.82, "Vzz_axis": "along a"}, "Au4": {"isomer_shift_mm_per_s": null, "quadrupole_splitting_mm_per_s": 0.6, "Vzz_1e21_V_per_m2": 5.59, "asymmetry": 0.2, "Vzz_axis": "along a"}, "Au5": {"isomer_shift_mm_per_s": null, "quadrupole_splitting_mm_per_s": 0.19, "Vzz_1e21_V_per_m2": 1.79, "asymmetry": 0.35, "Vzz_axis": "along a"}}}, "ground_state": {"method": "r²SCAN", "program": "dft", "energy_above_hull_meV_per_atom": 14, "magnetic_order": "none"}, "notes_on_the_results": {"notes": ["The parameters are for atoms at rest. Velocities are for the γ ray of 77.3 keV. The splitting has the sign of eQVzz, for the ground level's tabulated quadrupole moment Q of +547 mb (Stone, IAEA, INDC(NDS)-0833, 2021). A site's number counts its element's sites in the structure's order.", "At Au1 the isomer shift comes out as −0.39 mm/s.", "At Au2 the isomer shift comes out as −0.40 mm/s.", "At Au3 the isomer shift comes out as −0.61 mm/s.", "At Au3, a coarser mesh of k-points changes the quadrupole splitting by 0.04 mm/s.", "At Au4 the isomer shift comes out as −0.21 mm/s.", "At Au4, a coarser mesh of k-points changes the quadrupole splitting by 0.04 mm/s.", "At Au5 the isomer shift comes out as −0.83 mm/s.", "At Au5, a coarser mesh of k-points changes the quadrupole splitting by 0.04 mm/s.", "By Löwdin's projections in the DFT code, Au1's d orbitals hold 9.79 electrons, and dxy + dx²−y² − (dxz + dyz)/2 − dz² is 0.00, with z along the axis of Vzz; Au3's d orbitals hold 9.78 electrons, and dxy + dx²−y² − (dxz + dyz)/2 − dz² is −0.01, with z along the axis of Vzz; Au4's d orbitals hold 9.78 electrons, and dxy + dx²−y² − (dxz + dyz)/2 − dz² is −0.01, with z along the axis of Vzz. These counts move charge from anions to cations, so they compare only between sites with like neighbours, and to about 0.03 electron. A positive imbalance makes Vzz more positive, but uneven p orbitals, which aren't counted, often outweigh it.", "The isomer shift is against a source in Pt, from the density at the nucleus by a straight line that is fitted to the measured shifts of 12 sites. It misses those by nearly a fifth of their range, so the shift isn't given as a value."]}, "run_times": {"this_property": ["r²SCAN single point with electric field gradients (6 atoms, 3,840 k-points): 2.7 min on 4 vCPUs (Intel Xeon).", "r²SCAN single point with electric field gradients on a coarser k-mesh as a check (6 atoms, 1,800 k-points): 86 s on 4 vCPUs (Intel Xeon).", "r²SCAN single point (6 atoms, 800 k-points): 93 s on 4 vCPUs (Intel Xeon).", "Together these used 23 vCPU-minutes."]}}